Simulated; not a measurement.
{"formula": "SnSiF6", "space_group": "C2/c", "property": "relaxed structure and formation energy", "method": {"name": "r²SCAN", "program": "dft", "known_error": "On oxides and halides in our tests, it missed measured formation enthalpies by 0.07 eV per atom and volumes by 1% on average. Its competing phases and elements may have used any of our builds. Put on one zero, their energies agreed within 0.13 meV per atom in nine of ten, but about one magnetic run in fifty ended in another state."}, "notes": ["A learned potential took the relaxation's first steps, and DFT finished it. No distortion of lower symmetry was looked for, except any that an order of spins or orbitals brings, so the crystal may be unstable against one.", "The values with spin–orbit coupling rest on a further run, with no atom moved. All the others leave it out.", "The hull is built from a list of measured and predicted phases of these elements, in the same method. Most of those were relaxed by a learned potential and then loosely by DFT, which in a few left the potential's cell as it was.", "A label such as F1 counts that element's sites, in the structure's order.", "The formation energy is relative to grey Sn, diamond Si and F₂ molecules.", "Our list of phases has no other structure of this formula, so none was compared.", "The gap of a halide in r²SCAN is typically 25 to 35% too narrow, by our tests."], "structure": {"cell": {"a": 9.285, "b": 4.861, "c": 9.304, "beta": 103.39}, "sites": [["Sn", "4e", 0, 0.2367, 0.25], ["Si", "4c", 0.25, 0.25, 0], ["F", "8f", 0.0942, 0.3955, 0.8871], ["F", "8f", 0.1519, 0.0294, 0.5157], ["F", "8f", 0.2027, 0.3888, 0.1506]], "relaxed_in": "r²SCAN", "before_relaxation": {"source": "a guess, made by putting other elements into another crystal's structure, and relaxing or resizing it with learned potentials", "space_group": "C2/c", "cell": {"a": 9.282, "b": 4.889, "c": 9.31, "beta": 104.7}, "sites": [["Sn", "4e", 0, 0.2323, 0.25], ["Si", "4c", 0.25, 0.25, 0], ["F", "8f", 0.0917, 0.3947, 0.8878], ["F", "8f", 0.1529, 0.0308, 0.5135], ["F", "8f", 0.2053, 0.3833, 0.1521]]}}, "values": {"formation_energy_eV_per_atom": -3.044, "energy_above_hull_meV_per_atom": 0, "cohesive_energy_eV_per_atom": 4.69, "band_gap_eV": 5.52, "gap_is_direct": true, "least_direct_gap_eV": 5.52, "density_g_per_cm3": 4.24, "volume_Å3_per_atom": 12.77, "magnetic_order": "none", "formation_energy_with_spin_orbit_eV_per_atom": -3.039, "band_gap_with_spin_orbit_eV": 5.45, "least_direct_gap_with_spin_orbit_eV": 5.45, "dimensions_of_bonding": 3, "is_polar": false, "nearest_neighbours_Å": {"Si–F": 1.66, "Sn–F": 2.25}, "neighbours": {"Sn": "6 F (2 at 2.25, 2 at 2.40 and 2 at 2.74 Å) [4 more F at 3.14 to 3.19 Å]", "Si": "6 F (2 at 1.66, 2 at 1.70 and 2 at 1.73 Å) [SiF₆ octahedron]", "F1": "1 Si at 1.73 Å and 1 Sn at 2.25 Å (Si–F–Sn 146°)", "F2": "1 Si at 1.66 Å and 1 Sn at 2.74 Å (Si–F–Sn 114°)", "F3": "1 Si at 1.70 Å and 1 Sn at 2.40 Å (Si–F–Sn 125°)"}, "shortest_distances_of_other_pairs_Å": {"Sn–Si": 3.65}, "lowest_mixture_of_other_formulas": [{"formula": "SiF4", "space_group": "I-43m", "share_of_atoms": 0.625, "formation_energy_eV_per_atom": -3.381, "structure_is_from": "the Materials Project"}, {"formula": "SnF2", "space_group": "Pbcn", "share_of_atoms": 0.375, "formation_energy_eV_per_atom": -2.406, "structure_is_from": "our own calculations"}], "energy_above_that_mixture_meV_per_atom": -29}, "notes_on_the_results": {"notes": ["Through its 6 F, Sn shares corners with 6 Si. Through its 6 F, Si shares corners with 6 Sn.", "The SnF₂ in the mixture lies 4 meV per atom below a measured form, which is in space group C2/c (COD 1523455).", "The relaxed crystal is itself among the listed phases, one built by analogy with a form of SnGeF₆.", "No moments survive from a start with parallel spins.", "The band gap is direct, at the zone-boundary point k = (1, 0, 0). Here k is in the reciprocal axes of the conventional cell."]}, "run_times": {"relaxation_and_ground_state": ["The learned potential PET-MAD, first guess at the structure, which DFT may not use (16 atoms): 13 s on 4 vCPUs (AMD EPYC).", "r²SCAN single point, 2 runs (16 atoms): 10 s (32 k-points) and 14 s (50 k-points, spin-polarised) on 4 vCPUs (AMD EPYC).", "r²SCAN single point (16 atoms, 200 k-points): 8 s on 16 vCPUs (AMD EPYC).", "r²SCAN relaxation (16 atoms, 50 k-points, 6 steps): 9 s on 16 vCPUs (AMD EPYC).", "r²SCAN single point with band energies (16 atoms, 50 k-points, bands at 102 k-points): 8 s on 16 vCPUs (AMD EPYC).", "r²SCAN single point with band energies (16 atoms, 50 k-points, bands at 5 k-points): 9 s on 4 vCPUs (AMD EPYC).", "r²SCAN+SOC single point with band energies (16 atoms, 32 k-points, bands at 9 k-points): 8 s on 16 vCPUs (AMD EPYC).", "Together these used 12 vCPU-minutes."]}}